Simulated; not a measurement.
{"formula": "PdV2Te6", "space_group": "C2/m", "property": "one free layer's structure and bands, and the energy to peel it off the crystal", "method": {"name": "r²SCAN+rVV10", "program": "dft", "known_error": "Layers with moments or a Hubbard U are all but untested against measurement, and in our tests of r²SCAN+rVV10 on others its exfoliation energies lay within the wide scatter of measurements for three crystals and 35% under the one measurement for a fourth, and of gapless layers only graphene has been compared, whose work function it put 0.3 eV too low."}, "notes": ["The layer's values leave out spin–orbit coupling.", "The free layer keeps the order of spins that it has within the crystal, and no other was tried.", "r²SCAN can give a metal moments that the real one lacks, so the layer's may be false, and so may the bands that it has with them.", "The shortest contact between the crystal's layers is Te–Te.", "The layer was relaxed with about 14 Å of vacuum between its images, keeping its symmetry, and wasn't tested for distortions or unstable vibrations. Its cell is converged to about 0.3% by its stress, with any steps made between relaxations in fixed cells.", "The space group and the ground state are the bulk crystal's, as are the sizes of the errors in the later notes, though their warnings about the method hold for the layer too."], "caution": "Some of these results are doubtful; see the notes after them.", "structure": {"free_layer": {"layer_group_in_its_standard_setting": "p-1", "cell": {"a": 3.436, "b": 9.978, "gamma": 99.43}, "columns": ["element", "x", "y", "height_Å", "moment_within_its_sphere_μB"], "atoms": [["Pd", 0.0, 0.5, 0.0, 0.0], ["V", 0.3478, 0.207, -0.393, 0.79], ["V", 0.6522, 0.793, 0.393, -0.79], ["Te", 0.9116, 0.3393, -2.073, -0.06], ["Te", 0.1134, 0.7135, -1.557, 0.08], ["Te", 0.7575, 0.016, -1.442, -0.02], ["Te", 0.2425, 0.9839, 1.442, 0.02], ["Te", 0.8866, 0.2866, 1.557, -0.08], ["Te", 0.0884, 0.6607, 2.073, 0.06]], "relaxed_in": "r²SCAN+rVV10"}, "bulk_crystal": {"cell": {"a": 13.489, "b": 3.439, "c": 11.024, "beta": 116.4}, "sites": [["Pd", "2a", 0, 0, 0], ["V", "4i", 0.3272, 0, 0.7111], ["Te", "4i", 0.0036, 0, 0.2404], ["Te", "4i", 0.2156, 0, 0.1275], ["Te", "4i", 0.3354, 0, 0.4568]], "relaxed_in": "r²SCAN+rVV10", "starting_structure": "a guess, made by putting other elements into a structure that a learned potential had relaxed, and scaling its cell"}}, "values": {"exfoliation_energy_meV_per_Å2": 24.7, "exfoliation_energy_meV_per_atom": 95, "layer_band_gap_eV": 0.0, "layer_states_at_fermi_level_per_eV_per_atom": 0.2, "layer_band_overlap_eV": 0.7, "layer_work_function_eV": 4.81, "layer_magnetic_order": "antiferromagnetic", "layer_thickness_between_outermost_nuclei_Å": 4.15, "layer_strain_when_freed_percent": {"least": -2.1, "greatest": 0.0}, "layer_spacing_in_the_crystal_Å": 6.63, "shortest_contact_between_layers_Å": 3.75}, "ground_state": {"method": "r²SCAN+rVV10", "program": "dft", "energy_above_hull_meV_per_atom": 156, "magnetic_order": "antiferromagnetic"}, "notes_on_the_results": {"notes": ["The layer's bands overlap only slightly, and the method makes gaps too narrow, so the real layer may have one.", "The remaining notes are on the crystal's structure and ground state.", "DFT often gives a metal weak moments that the real one lacks, so this one's may not be real."]}, "run_times": {"this_property": ["r²SCAN+rVV10 single point, 14 runs (9 atoms, spin-polarised): from 52 s (96 k-points, cell with vacuum) to 6.4 min (960 k-points) on 16 vCPUs, summing to 46 min.", "r²SCAN+rVV10 relaxation in a fixed cell, 9 runs (9 atoms, 96 k-points, spin-polarised, cell with vacuum): from 40 s to 2.6 min (both of those: 4 steps) on 16 vCPUs, summing to 14 min.", "r²SCAN+rVV10 single point with band energies, 3 runs (9 atoms, 96 k-points, spin-polarised, cell with vacuum): from 48 s (bands at 60 k-points) to 1.9 min (bands at 218 k-points) on 16 vCPUs, summing to 4.2 min.", "Together these used 17 vCPU-hours."]}}